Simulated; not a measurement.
{"formula": "Y3Co3Ru", "space_group": "Cmcm", "property": "relaxed structure and formation energy", "method": {"name": "r²SCAN", "program": "dft", "known_error": "On magnetic metals in our tests, it missed measured formation enthalpies by 0.08 eV per atom and volumes by 2% on average. Its competing phases and elements may have used any of our builds. Put on one zero, their energies agreed within 0.13 meV per atom in nine of ten, but about one magnetic run in fifty ended in another state."}, "notes": ["A learned potential took the relaxation's first steps, and DFT finished it. No distortion of lower symmetry was looked for, except any that an order of spins or orbitals brings, so the crystal may be unstable against one.", "The hull is built from a list of measured and predicted phases of these elements, in the same method. Most of those were relaxed by a learned potential and then loosely by DFT, which in a few left the potential's cell as it was.", "In our tests the cohesive energies of 22 transition metals missed by 0.4 eV per atom on average, and a compound carries its elements' errors in proportion.", "The states at the Fermi level are averaged over about 0.1 eV.", "A label such as Y1 counts that element's sites, in the structure's order.", "The formation energy is relative to hcp Y (ferromagnetic in r²SCAN, unlike the real metal; the moments lower that metal by about 40 meV per Y atom), ferromagnetic fcc Co (lower in r²SCAN than its usual form) and hcp Ru.", "Our list of phases has no other structure of this formula, so none was compared.", "r²SCAN puts the magnetic metals Cr, Fe and Co too low in energy beside many of their compounds, so one that has been made can seem unstable, most of all where that element is among its competing phases. In our tests, the formation energies of CoSb, Co₂P, Zr₂Co, HfCo₂, FeGe, FeSi and Cr₃Si lay about 0.1 to 0.2 eV per atom above measured ones, but those of Pt's alloys with Cr or Fe (CrPt₃, FePt, FePt₃ and Fe₃Pt) lay about as far below.", "The calculation leaves out spin–orbit coupling, which is strong on Ru, and can change or remove the moments, and with them the order and any gap.", "r²SCAN can give a metal moments that are too large, or that the real one lacks, and can choose the wrong order."], "structure": {"cell": {"a": 4.235, "b": 10.112, "c": 12.453}, "sites": [["Y", "4c", 0, 0.0227, 0.25], ["Y", "8f", 0, 0.2708, 0.6042], ["Co", "4c", 0, 0.3331, 0.25], ["Co", "8f", 0, 0.438, 0.0875], ["Ru", "4a", 0, 0, 0]], "relaxed_in": "r²SCAN", "before_relaxation": {"source": "a calculated one from the Alexandria database", "space_group": "Cmcm", "cell": {"a": 4.137, "b": 10.157, "c": 12.603}, "sites": [["Y", "4c", 0, 0.0134, 0.25], ["Y", "8f", 0, 0.2778, 0.6046], ["Co", "4c", 0, 0.3185, 0.25], ["Co", "8f", 0, 0.4322, 0.0902], ["Ru", "4a", 0, 0, 0]]}}, "values": {"formation_energy_eV_per_atom": -0.155, "energy_above_hull_meV_per_atom": 63, "cohesive_energy_eV_per_atom": 4.85, "band_gap_eV": 0.0, "states_at_fermi_level_per_eV_per_atom": 0.62, "unenhanced_sommerfeld_coefficient_mJ_per_K2_per_mol_of_atoms": 1.46, "density_g_per_cm3": 6.78, "volume_Å3_per_atom": 19.05, "magnetic_order": "antiferromagnetic", "kind_of_order_is_decided_in_this_method": true, "net_moment_μB_per_formula_unit": 0.0, "dimensions_of_bonding": 3, "is_polar": false, "nearest_neighbours_Å": {"Co–Co": 2.28, "Co–Ru": 2.46, "Y–Co": 2.86}, "neighbours": {"Y1": "7 Co (2 at 2.86, 4 at 3.05 and 1 at 3.14 Å), 2 Ru at 3.12 Å and 6 Y at 3.48 Å", "Y2": "6 Co at 2.93 to 3.00 Å, 3 Ru (1 at 3.03 and 2 at 3.40 Å) and 6 Y (2 at 3.38, 3 at 3.48 and 1 at 3.63 Å)", "Co1": "2 Co at 2.28 Å (125° apart) and 7 Y (2 at 2.86, 4 at 2.98 and 1 at 3.14 Å)", "Co2": "2 Co at 2.28 and 2.51 Å, 2 Ru at 2.46 Å and 6 Y at 2.93 to 3.05 Å", "Ru": "4 Co at 2.46 Å and 8 Y (2 at 3.03, 2 at 3.12 and 4 at 3.40 Å) [icosahedron]"}, "lowest_mixture_of_other_formulas": [{"formula": "Y3Co8", "space_group": "Im-3m", "share_of_atoms": 0.589, "formation_energy_eV_per_atom": -0.14, "structure_is_by_analogy": true}, {"formula": "Y7Ru3", "space_group": "Pnma", "share_of_atoms": 0.214, "formation_energy_eV_per_atom": -0.326, "structure_is_by_analogy": true}, {"formula": "Y3Ru2", "space_group": "I4/mmm", "share_of_atoms": 0.196, "formation_energy_eV_per_atom": -0.331, "structure_is_by_analogy": true}], "energy_above_that_mixture_meV_per_atom": 63}, "notes_on_the_results": {"notes": ["The relaxed crystal is itself among the listed phases, one from Alexandria."]}, "run_times": {"relaxation_and_ground_state": ["The learned potential PET-OMat, first guess at the structure, which DFT may not use (14 atoms): 12 s on 4 vCPUs (AMD EPYC).", "r²SCAN single point, 5 runs: from 18 s (14 atoms, 180 k-points, light settings) to 18 min (28 atoms, 80 k-points, spin-polarised, light settings) on 4 vCPUs, summing to 20 min.", "r²SCAN single point, 50 runs (spin-polarised): from 14 s to 93 s (both of those: 14 atoms, 180 k-points, light settings) on 16 vCPUs (AMD EPYC), summing to 35 min.", "r²SCAN relaxation (14 atoms, 180 k-points, spin-polarised, 7 steps): 6 s on one H100 GPU.", "r²SCAN relaxation (28 atoms, 84 k-points, spin-polarised, 6 steps): 61 s on 16 vCPUs (AMD EPYC).", "r²SCAN single point, 3 runs (14 atoms, 180 k-points, spin-polarised, light settings): 8.6 to 11 min each on 16 vCPUs (AMD EPYC), summing to 29 min.", "r²SCAN single point with band energies (28 atoms, 162 k-points, bands at 102 k-points, spin-polarised): 1.8 min on 16 vCPUs (AMD EPYC).", "Together these used 19 vCPU-hours and 6 s of an H100."]}}